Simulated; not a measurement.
{"reaction": "Cu(nacnac)(NCMe) → Cu(nacnac) + MeCN", "what": "Loss of NCMe from (acetonitrile)(N,N'-dimethyl-2,4-pentanediiminato)copper as a neutral molecule, in the gas", "ligands": {"nacnac": "N,N'-dimethyl-2,4-pentanediiminato", "NCMe": "acetonitrile"}, "about": "Each species is calculated as one uncharged molecule in vacuum, in its lowest form found, whatever its form in a real solid, liquid or vapour. Molecules are chosen to fill series, and some have never been made.", "series": ["Loss of L from Cu(nacnac)L as a neutral molecule, in the gas", "Loss of NCMe from Cu(NCMe)Z as a neutral molecule, in the gas"], "method": {"program": "The DFT code, in Gaussian basis sets, with all electrons and scalar relativity (X2C).", "structures": "Shapes, conformers and spins were searched with the learned potential OrbMol-v2. The lowest few of each spin were then relaxed in PBE0-D3(BJ), which also gave the harmonic vibrations. That used x2c-TZVPPall on C and H, and the energies' basis on other atoms.", "energies": "Single points on those structures, each with a search for lower electronic states, in x2c-TZVPPall (quadruple zeta from K on) with added diffuse functions, and with no counterpoise correction. Open shells are unrestricted, and so is a singlet where that lowers it. Each species has the spin that is lowest in ωB97M-V, which is the main method. ωB97M(2) is a double hybrid. Its second-order term can fail badly for a partly filled d shell, above all in the first row.", "CCSD(T)": "On restricted Hartree–Fock orbitals, in x2c-TZVPPall, plus MP2's change on going to x2c-QZVPPall with added diffuse functions. Hf to Hg instead have cc-pwCVTZ-PP and cc-pwCVQZ-PP, with core potentials. The valence is correlated, with any shells just under it, and the rest is frozen. It isn't extrapolated to a complete basis.", "thermal_terms": "An ideal gas at 1 bar, of rigid rotors with PBE0-D3(BJ)'s unscaled harmonic vibrations. The entropy of modes under about 100 cm⁻¹ is damped by Grimme's formula. Only one conformer counts, so entropies and free energies of floppy molecules are rough. All the methods share these terms, and the spin–orbit shift.", "charges_and_bond_orders": "Intrinsic charges and spin populations come from the DFT code's own form of intrinsic atomic orbitals, and bond orders are Wiberg–Mayer indices in similar orbitals.", "spin_orbit_coupling": "Only degenerate radicals' first-order lowering is counted, from their PBE0 orbitals, or for a free atom from the DFT code's built-in PBE atom."}, "check_against_measurements": "On 25 measured binding enthalpies of neutral ligands (mostly CO on transition metals, and amines and ethers on group 13), ωB97M-V is off by a mean of 13 kJ/mol (12%), and misses the marks that were set beforehand. Its changes between like molecules are 52% off, and 23 of the 27 clear ones have the right sign. The other methods' mean errors are PBE0-D3(BJ) 14% (a miss), r²SCAN-D4 17% (a miss), ωB97M(2) 27% (a miss), CCSD(T) 9.9% on 18. CCSD(T)'s leaves out 2 cases with a free Cu atom or opposed spins, withheld by a rule made after this check showed that such values can be far off.", "check_of_the_search": "Of 139 random reactions that were searched again, with 2.5 times the effort and other random starts, 0 of 263 species and 2 of 32 saddles came out over 4 kJ/mol lower. The largest fall in a barrier was 41 kJ/mol (13%). The reaction enthalpies moved by a mean of 0.1 kJ/mol (0.04%). That leaves out 1 whose repeat hadn't ended.", "products_less_reactants": {"enthalpy_at_298_K_kJ_per_mol": {"ωB97M-V": 72.2, "PBE0-D3(BJ)": 86.1, "ωB97M(2)": 91.4, "CCSD(T)": 76.1}, "its_parts_kJ_per_mol": {"ωB97M-V electronic energy": 76.7, "spin–orbit shift": 0.0, "PBE0-D3(BJ) zero-point energy": -2.7, "heating to 298 K": -1.8}, "PBE0-D3(BJ)_entropy_at_298_K_J_per_mol_K": 134, "ωB97M-V_Gibbs_energy_at_1_bar_kJ_per_mol": {"298 K": 32, "500 K": 3, "700 K": -27}, "D3(BJ)_dispersion's_part_of_PBE0's_value_kJ_per_mol": 8.4}, "the_broken_bond_in_PBE0-D3(BJ)": {"ligand": "NCMe", "distances_Å": {"Cu–N": 1.831}, "bond_order": 0.39, "relaxed_force_constant_N_per_m": 172, "ligand's_intrinsic_charge_e": -0.03, "ligand's_Bader_charge_e": -0.06, "electronic_energy_to_part_the_unrelaxed_fragments_kJ_per_mol": 120, "their_relaxation_afterwards_kJ_per_mol": {"the rest": -30, "the ligand": 0}}, "ceilings_on_the_rate": {"method": "A rough ceiling, as no path was searched: the equilibrium constant, times the rate at which the two products would rejoin if every collision of hard spheres 5 Å across did so, and at most kT/h. A barrier to rejoining, a change of spin or the need to line up makes the real rate lower, perhaps by powers of ten. It's the forward rate alone, in the high-pressure limit, so a small molecule at a reactor's pressure can be far slower, and a surface far faster. The rates aren't checked against measurements, and an error of 10 kJ/mol changes one 8-fold at 300 °C. The methods share their entropies, whose error can be tenfold too, and isn't in the spread.", "200 °C": {"log10_of_the_rate_per_s": {"ωB97M-V": 9.1, "PBE0-D3(BJ)": 7.6, "r²SCAN-D4": 5.1, "ωB97M(2)": 7.0, "CCSD(T)": 8.7}, "spread_across_methods_in_powers_of_ten": 4.0, "in_ωB97M-V": {"set_by": "the products' parting", "ΔH_kJ_per_mol": 69, "log10_of_the_prefactor_of_exp(−ΔH/RT)_per_s": 16.8}}, "300 °C": {"log10_of_the_rate_per_s": {"ωB97M-V": 10.5, "PBE0-D3(BJ)": 9.2, "r²SCAN-D4": 7.2, "ωB97M(2)": 8.8, "CCSD(T)": 10.2}, "spread_across_methods_in_powers_of_ten": 3.3, "in_ωB97M-V": {"set_by": "the products' parting", "ΔH_kJ_per_mol": 68, "log10_of_the_prefactor_of_exp(−ΔH/RT)_per_s": 16.7}}, "400 °C": {"log10_of_the_rate_per_s": {"ωB97M-V": 11.5, "PBE0-D3(BJ)": 10.4, "r²SCAN-D4": 8.7, "ωB97M(2)": 10.0, "CCSD(T)": 11.2}, "spread_across_methods_in_powers_of_ten": 2.8, "in_ωB97M-V": {"set_by": "the products' parting", "ΔH_kJ_per_mol": 66, "log10_of_the_prefactor_of_exp(−ΔH/RT)_per_s": 16.6}}}, "species": [{"species": "Cu(nacnac)(NCMe)", "name": "(acetonitrile)(N,N'-dimethyl-2,4-pentanediiminato)copper", "formula": "C9H16CuN3", "spin": "singlet", "starts_relaxed": {"by the learned potential": 48, "by DFT, until clearly higher": 1}, "in_PBE0-D3(BJ)": {"bonds_to_the_centre": [{"ligand": "nacnac", "count": 1, "binds": "by 2 of its 2 possible donor atoms", "distances_Å": {"Cu–N": [1.927, 1.929]}, "sum_of_those_bonds'_orders": 0.57, "ligand's_intrinsic_charge_e": -0.72}, {"ligand": "NCMe", "count": 1, "distances_Å": {"Cu–N": 1.831}, "bond_order": 0.39, "relaxed_force_constant_N_per_m": 172, "ligand's_intrinsic_charge_e": -0.03}], "angles_degrees": {"N–Cu–N": [101, 129, 130]}, "centre's_charge_e": {"intrinsic": 0.75, "Bader": 0.69}, "dipole_moment_D": 5.88, "highest_filled_level_eV": -4.58, "orbital_gap_eV": 4.01, "zero_point_energy_kJ_per_mol": 630.6, "entropy_at_298_K_J_per_mol_K": 547, "strongest_harmonic_infrared_bands_[cm⁻¹,km/mol]": [[1423, 214], [1543, 450], [1579, 258], [1616, 251], [2987, 235]], "atoms_Å": "Cu 0.000 0.000 0.000; C 4.226 -0.217 -0.310; C 2.766 -0.551 -0.151; N 1.870 0.417 -0.200; C 2.335 1.771 -0.406; C 2.463 -1.908 0.043; C 1.221 -2.539 0.222; C 1.260 -4.034 0.406; N 0.059 -1.914 0.236; C -1.139 -2.698 0.432; H 4.556 0.483 0.463; H 4.841 -1.111 -0.247; H 4.416 0.265 -1.272; H 2.869 1.896 -1.357; H 3.008 2.113 0.391; H 1.479 2.444 -0.421; H 3.318 -2.570 0.058; H 0.681 -4.540 -0.371; H 2.281 -4.406 0.370; H 0.821 -4.323 1.364; H -2.005 -2.037 0.419; H -1.287 -3.449 -0.355; H -1.146 -3.230 1.392; C -3.541 2.657 -0.062; C -2.384 1.792 -0.040; N -1.461 1.104 -0.024; H -4.006 2.681 0.925; H -4.272 2.287 -0.783; H -3.255 3.673 -0.340"}}, {"species": "Cu(nacnac)", "name": "(N,N'-dimethyl-2,4-pentanediiminato)copper", "formula": "C7H13CuN2", "spin": "singlet", "spins_tried": ["singlet", "triplet"], "starts_relaxed": {"by the learned potential": 30, "by DFT, until clearly higher": 2}, "in_PBE0-D3(BJ)": {"bonds_to_the_centre": [{"ligand": "nacnac", "count": 1, "binds": "by 2 of its 2 possible donor atoms", "distances_Å": {"Cu–N": [1.844, 1.844]}, "sum_of_those_bonds'_orders": 0.78, "ligand's_intrinsic_charge_e": -0.63}], "angles_degrees": {"N–Cu–N": [121]}, "centre's_charge_e": {"intrinsic": 0.63, "Bader": 0.57}, "dipole_moment_D": 0.06, "highest_filled_level_eV": -5.25, "orbital_gap_eV": 4.65, "zero_point_energy_kJ_per_mol": 508.7, "entropy_at_298_K_J_per_mol_K": 439, "strongest_harmonic_infrared_bands_[cm⁻¹,km/mol]": [[1423, 343], [1466, 114], [1525, 462], [1578, 174], [3004, 186]], "atoms_Å": "Cu 0.000 0.000 0.000; C 2.322 -3.266 -0.296; C 1.649 -1.921 -0.370; N 0.532 -1.735 0.327; C 0.001 -2.812 1.128; C 2.284 -0.961 -1.193; C 2.008 0.382 -1.539; C 2.992 1.030 -2.477; N 0.975 1.101 -1.113; C 0.823 2.468 -1.553; H 3.222 -3.290 -0.906; H 2.598 -3.509 0.734; H 1.652 -4.058 -0.639; H -0.253 -3.693 0.528; H -0.909 -2.476 1.620; H 0.700 -3.136 1.908; H 3.182 -1.339 -1.662; H 3.786 0.341 -2.751; H 2.496 1.366 -3.391; H 3.444 1.914 -2.019; H 0.716 2.547 -2.641; H -0.072 2.892 -1.103; H 1.672 3.097 -1.261"}}, {"species": "MeCN", "name": "acetonitrile", "formula": "C2H3N", "smiles": "CC#N", "spin": "singlet"}], "run_times": ["search over shapes, conformers and spins, with the learned potential OrbMol-v2, 3 runs (6 to 29 atoms): 12 to 271 s each on 4 vCPUs (AMD EPYC, Intel Xeon).", "PBE0-D3(BJ) relaxations and vibrations, in the DFT code (29 atoms): 211 s on 16 vCPUs (AMD EPYC).", "single points in four functionals, with PBE0's charges and bond orders, in the DFT code (29 atoms): 139 s on 16 vCPUs (AMD EPYC).", "PBE0-D3(BJ) relaxations and vibrations, in the DFT code (23 atoms): 264 s on 8 vCPUs (AMD EPYC).", "single points in four functionals, with PBE0's charges and bond orders, in the DFT code (23 atoms): 168 s on 8 vCPUs (AMD EPYC).", "PBE0-D3(BJ) relaxations and vibrations, in the DFT code (6 atoms): 22 s on 4 vCPUs (AMD EPYC).", "single points in four functionals, with PBE0's charges and bond orders, in the DFT code (6 atoms): 14 s on 4 vCPUs (AMD EPYC).", "CCSD(T) in a triple-zeta basis, and MP2 in a quadruple-zeta one, in the DFT code, 2 runs (23 to 29 atoms): 33 to 77 s each on one H200.", "CCSD(T) in a triple-zeta basis, and MP2 in a quadruple-zeta one, in the DFT code (6 atoms): 6 s on 4 vCPUs (AMD EPYC).", "PBE0-D3(BJ) single points of the two unrelaxed fragments, in the DFT code (23 atoms): 50 s on 8 vCPUs (AMD EPYC)."]}